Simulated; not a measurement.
{"property": "capture of carriers at a defect's level", "host": "monoclinic HfO₂", "formula": "HfO2", "space_group": "P2_1/c", "defect": "Sr on a site of Hf next to a vacancy of O", "symbol": "Sr_Hf–v_O", "level": "(+1/0)", "series": ["Capture at the levels of Sr_Hf–v_O in monoclinic HfO₂", "Capture at the (+1/0) level of Sr_Hf in monoclinic HfO₂, alone and with a neighbouring defect", "Capture at the (+1/0) level of v_O in monoclinic HfO₂, alone and with a neighbouring defect"], "method": "Every value is calculated by DFT, and not measured, in our plane-wave PAW DFT code. Each is under its method's name: the screened hybrid HSE06; DD-r²SCAN, which is r²SCAN with a share of 1/ε∞ = 0.22 of unscreened exact exchange; the middle-range hybrid HISS; or plain r²SCAN, whose gap is too narrow. The cell has 144 sites, on r²SCAN's lattice, with one mean-value k-point and smooth cutoffs centred on 510 eV (HSE06 and HISS) and 540 eV (DD-r²SCAN and r²SCAN). Each charge's start came from a search of many sites, shapes and spins in r²SCAN and HSE06, on an earlier build. HSE06 relaxed those starts. To find two states that a downhill path joins, one charge's structure is then given the other charge and relaxed. Each method relaxed both states at those spins, and followed each along the line through the minima, with closed shells kept unpolarised. Lower electronic states were searched for at both minima's structures, and not at the other points. The points take a looser SCF tolerance than the default, which moved a test's energy by under 0.2 meV. Where the carrier leaves its orbital on the defect, the difference of the two curves is extended as a straight line. Levels have Kumagai and Oba's correction (Phys. Rev. B 89, 195205), and count from that method's own band edges. The ions beyond the cell are added, as a second vibration that a point charge displaces, to the relaxation energies, Huang–Rhys factors, light, barriers and cross-sections. Cross-sections follow Alkauskas, Yan and Van de Walle (Phys. Rev. B 90, 075202), on each method's anharmonic curves. All take HSE06's electron–phonon coupling with the bands within 26 meV of the edge, uncorrected for the cell's charge, and a point charge's Sommerfeld factor at HSE06's harmonic mean mass. That analysis is by our own code. There is no spin–orbit coupling, dispersion term, vibrational entropy or narrowing of the gap by vibrations.", "lab_check": {"result": "This kind missed most of the marks that were set before it was compared with measurements. Only its levels passed. The figures are HSE06's, mostly for Si, Ge and GaN, and no gate oxide or silicon nitride was checked.", "levels": "Passed in HSE06 and DD-r²SCAN, and missed in the other two. 55 of 57 were found, and missed by 0.13 eV on average (10% of the gap), and by up to 0.67. DD-r²SCAN's missed by 0.13, HISS's by 0.18 and r²SCAN's by 0.28. Differences within a host missed by 0.14 eV, which is 90% of their mean size, though those over 0.2 eV had the right sign in 93% of pairs. The only three in oxides (Ga₂O₃ and ZnO) were all about 0.4 eV too shallow (34 to 71% of their depth). HSE06's gaps of GaN and AlN are 8% too narrow, and the other hybrids' 5 to 16% too wide. Oxides' gaps may be further off.", "relaxation_energies": "Missed. 20 were too large by 0.17 eV on average (53% of the measured mean), as an offset and not a factor, and the other hybrids' were larger still. In GaN about 0.07 eV of that comes from how the measured ones are defined. Changes within a host were good to 28%, and those over 0.1 eV had the right sign in 96% of pairs. Ten phonon energies were 37% too low, largely as they leave out the ions beyond the cell.", "light": "Missed. All 16 energies were too low, by 0.45 eV on average (17%; DD-r²SCAN's missed by 12% and HISS's by 11%) and by up to 1.3 in ZnO, though changes over 0.2 eV within a host all had the right sign. Ten widths in GaN were within 11% on average, but their order was unreliable.", "cross_sections": "Missed badly. 30 of 44 got a value. The 16 that release under three times their relaxation energy were off by a median factor of 10, and by up to 10⁵. The other 14 were off by a median factor of about 6,000, and by up to 10¹⁰ or more, nearly all too low, as were all 7 at attractive centres.", "barriers": "Missed. The cross-sections' own had a value for only 11, which missed by 0.02 eV on average, or as much as their size. Of the 16 classical barriers on the curves, 8 were under 0.1 eV, and the rest were 0.12 to 2.3 eV. So a high barrier or a small cross-section here doesn't show that the real capture is slow."}, "known_error": "A random sample, of 69 levels of 25 defects, was repeated in HSE06 in a cell about twice as large, at one k-point. In gaps over 2 eV the levels moved by 0.3% of the gap on average, the relaxation energies by 1.5% of their mean and the barriers by 5% of theirs. In narrower gaps those were 1.3%, 7% and 27%, the last mostly in a few cases. Cross-sections typically moved under twofold, but at worst by over 10⁵ (in Ge). By the later, fuller set of those repeats, about one in nine distances between the minima, and one in seven Huang–Rhys factors, moved by 10% or more. Searching 26 crossings in all coordinates changed their barriers by about 20% of their mean, and lowered 5 by over 0.1 eV. In a small cell, VASP's HSE06 repeated 172 sums of the two relaxation energies to 0.3% of their mean in the wider gaps, and to 0.5% in the narrower. In one more it ended in another electronic state, and was 55% higher. A barrier that rests on an extended curve is rough. Searching 61 defects again, with three times the random moves, found a lower state at 7 of their 183 stable charges (4%).", "definitions": "Q is the mass-weighted distance along the straight line from the higher charge's minimum (x = 0) to the lower's (x = 1). A charge's relaxation energy is its energy at the other's structure above its own minimum. Its phonon energy is from the cell's curvature along Q about that minimum, and its Huang–Rhys factor counts the phonons in its relaxation. A barrier on the curves is the least classical energy at which the two states meet, with the carrier at its band's edge. Tunnelling or a crossing off the line can make a real activation energy far lower, and a repulsive centre's field adds to it. Marcus's is (released − λ)²/4λ, for the mean relaxation energy λ, where the two are within twofold. A capture is inverted if it releases more than the final charge's relaxation energy. Light's energies are vertical ones, between the level and that band's edge. They're given where they lie in the gap and both charges keep the carrier on the defect, and don't show that it glows. A width is at half height, for a Gaussian. It takes one vibration along the line for all those in the cell, and so is narrower than they would give wherever soft and stiff ones both take part. A cross-section is for direct capture by many phonons alone, into one final structure, and is the coefficient over √(3kT/m), with the density-of-states mass. It leaves out capture through excited or hydrogen-like states, other vibrations, Auger capture and light, so a real one can be far larger. The carrier is taken to be in its band, though many oxides trap holes by themselves. A host's atom between the sites, with an empty site beside it, has sometimes just swung aside by about 1 Å, with its bonds whole. A small v is a vacancy.", "notes_with_values_in_HSE06_unless_they_name_another_method": ["In this host HSE06 traps a hole with no defect, about 0.11 eV from its band's edge. So a defect binds one only by as much as its level is deeper than that.", "Some of these results are doubtful; see the notes after them."], "band_gap_eV": {"HSE06": 5.72, "DD-r²SCAN": 6.58, "HISS": 6.58, "r²SCAN": 4.59}, "level_above_valence_band_eV": {"HSE06": 0.49, "DD-r²SCAN": 0.96, "HISS": 1.02, "r²SCAN": -0.08}, "distance_between_the_minima_u½Å": {"HSE06": 3.04, "DD-r²SCAN": 3.08, "HISS": 3.47, "r²SCAN": 2.52}, "longest_move_of_an_atom_Å": {"HSE06": 0.31, "DD-r²SCAN": 0.22, "HISS": 0.24, "r²SCAN": 0.25}, "part_of_each_relaxation_energy_from_ions_beyond_the_cell_eV": 0.28, "states": [{"charge": 1, "net_spin_μB": 1, "structure_in_HSE06": "One Sr lies on a 7-fold site of Hf, with 7 O at 2.29 to 3.07 Å.", "relaxation_is_a_rough_one_from_an_extended_curve_in": "HSE06, DD-r²SCAN, HISS and r²SCAN", "relaxation_energy_eV": {"HSE06": 1.15, "DD-r²SCAN": 1.16, "HISS": 1.38, "r²SCAN": 0.74}, "phonon_energy_meV": {"HSE06": 29, "DD-r²SCAN": 30, "HISS": 28, "r²SCAN": 19}, "Huang_Rhys_factor": {"HSE06": 33.0, "DD-r²SCAN": 33.0, "HISS": 42.0, "r²SCAN": 27.0}}, {"charge": 0, "net_spin_μB": 0, "structure_in_HSE06": "One Sr lies on a 7-fold site of Hf, with 7 O at 2.26 to 3.11 Å. A 3-fold site of O is empty, 1.82 Å from the Sr.", "relaxation_energy_eV": {"HSE06": 1.41, "DD-r²SCAN": 1.39, "HISS": 1.49, "r²SCAN": 1.03}, "phonon_energy_meV": {"HSE06": 31, "DD-r²SCAN": 32, "HISS": 30, "r²SCAN": 30}, "Huang_Rhys_factor": {"HSE06": 40.0, "DD-r²SCAN": 38.0, "HISS": 44.0, "r²SCAN": 28.0}}], "electron_capture": {"reaction": "Sr_Hf–v_O(+1) + e⁻ → Sr_Hf–v_O(0)", "centre": "attractive", "energy_released_eV": {"HSE06": 5.23, "DD-r²SCAN": 5.62, "HISS": 5.56, "r²SCAN": 4.67}, "barrier_rests_on_an_extended_curve_in": "HSE06 and r²SCAN", "barrier_on_the_curves_eV": {"DD-r²SCAN": "over 2.5", "HISS": "over 2.5"}, "Marcus's_barrier_eV": {"HSE06": "over 2.5", "DD-r²SCAN": "over 2.5", "HISS": "over 2.5", "r²SCAN": "over 2.5"}, "emitted_light_eV": {"HSE06": 3.83, "DD-r²SCAN": 4.23, "HISS": 4.07, "r²SCAN": 3.64}, "its_width_at_0_K_eV": {"HSE06": 0.6, "DD-r²SCAN": 0.57, "HISS": 0.56, "r²SCAN": 0.59}, "doubts_on_the_cross_section": "In HSE06 the capture releases over three times its relaxation energy, where one vibration gives far too little, and other routes usually take over. An attractive centre often captures much faster through its hydrogen-like states.", "direct_multiphonon_cross_section_at_300_K_cm²": {"HSE06": "under 1e-24", "DD-r²SCAN": "under 1e-24", "r²SCAN": "under 1e-24"}, "in_HSE06": {"coupling_eV_per_u½Å": 0.008, "coupling_taken_at": "Sr_Hf–v_O(+1)", "Sommerfeld_factor_at_300_K": 10.0}}, "hole_capture": {"reaction": "Sr_Hf–v_O(0) + h⁺ → Sr_Hf–v_O(+1)", "centre": "neutral", "energy_released_eV": {"HSE06": 0.49, "DD-r²SCAN": 0.96, "HISS": 1.02, "r²SCAN": -0.08}, "barrier_rests_on_an_extended_curve_in": "HSE06, DD-r²SCAN, HISS and r²SCAN", "barrier_on_the_curves_eV": {"DD-r²SCAN": 0.01, "HISS": 0.03}, "Marcus's_barrier_eV": {"HSE06": 0.12, "DD-r²SCAN": 0.02, "HISS": 0.03, "r²SCAN": 0.27}, "absorbed_light_that_frees_the_carrier_eV": {"HSE06": 1.89, "DD-r²SCAN": 2.35, "HISS": 2.5, "r²SCAN": 0.94}, "doubts_on_the_cross_section": "A value over 1.4e-14 cm² passes what s-wave scattering allows at 300 K, so it only shows that the capture is very fast.", "direct_multiphonon_cross_section_at_300_K_cm²": {"HSE06": 2e-15, "DD-r²SCAN": 6.8e-14, "r²SCAN": 6.4e-18}, "its_range_among_the_hybrids_in_decades": 1.5, "in_HSE06": {"coupling_eV_per_u½Å": 0.054, "coupling_taken_at": "Sr_Hf–v_O(+1)", "Sommerfeld_factor_at_300_K": 1.0, "coefficient_at_300_K_cm³_per_s": 1.3e-08, "cross_section_cm²": {"150 K": 6.8e-16, "450 K": 3.4e-15}, "its_activation_energy_near_300_K_eV": 0.04}}, "agreement_between_methods": {"the_level_lies": {"in the gap's lower half": "HSE06, DD-r²SCAN and HISS", "outside the gap": "r²SCAN"}, "the_lower_barrier_on_the_curves_is": {"the hole's": "HSE06, DD-r²SCAN, HISS and r²SCAN"}, "the_electron's_capture_is": {"inverted": "HSE06, DD-r²SCAN, HISS and r²SCAN"}, "the_hole's_capture_is": {"not inverted": "HSE06, DD-r²SCAN, HISS and r²SCAN"}, "range_of_λ_among_the_hybrids_as_percent_of_its_mean": 12}, "atoms_in_HSE06": {"orbital_that_takes_the_carrier": "By Löwdin's projections at x = 0.5 and one k-point, which can make like atoms differ, it has 55% on O3 (mostly p) and 18% on O12 (mostly p), and 7% on the half of the atoms that is furthest from the defect.", "bonds_and_near_distances_that_change_most_Å_from_+1_to_0": ["O3–O12 2.39 → 2.75", "Hf3–O3 2.217 → 2.044", "Hf4–O3 2.064 → 1.947", "Hf4–O13 2.171 → 2.280", "O3–Sr1 2.339 → 2.256", "Hf4–O14 2.092 → 2.173", "Hf5–O12 2.192 → 2.112"], "shortest_distances_between_a_vacancy's_neighbours_Å": ["Hf–Sr 3.39 → 3.39 (3.31 in the perfect crystal)", "Hf–Hf 3.83 → 3.83 (3.41 in the perfect crystal)", "Hf–Sr 3.86 → 3.87 (3.91 in the perfect crystal)"], "columns": "atom | place at x = 0, in Å from the defect's middle | move to x = 1, in Å | moments at x = 0 and 1, in μB | Bader charges likewise", "nearest_atoms": ["Sr1 | -0.77 0.45 -0.17 | -0.01 0.00 0.01 | 0.03 0.00 | 1.61 1.60", "O1 | 2.70 -0.86 0.94 | 0.01 -0.01 0.00 | 0.00 0.00 | -1.44 -1.44", "Hf1 | 2.06 -2.14 -0.63 | 0.01 0.00 0.00 | 0.00 0.00 | 2.73 2.72", "O2 | -1.77 -0.99 -1.65 | 0.00 0.00 -0.01 | 0.00 0.00 | -1.39 -1.39", "O3 | 0.18 2.52 -0.68 | 0.11 -0.22 -0.19 | 0.67 0.00 | -0.91 -1.35", "O4 | -0.10 1.27 1.95 | 0.00 0.01 0.01 | 0.00 0.00 | -1.35 -1.35", "Hf2 | 1.56 0.31 2.28 | 0.00 0.01 -0.01 | 0.00 0.00 | 2.71 2.71", "O5 | 1.06 -1.07 -2.13 | 0.01 -0.01 -0.02 | 0.00 0.00 | -1.40 -1.40", "O6 | -2.14 -1.04 1.13 | -0.02 -0.02 0.01 | 0.01 0.00 | -1.39 -1.40", "O8 | -2.57 1.78 0.96 | -0.01 0.01 0.01 | 0.00 0.00 | -1.40 -1.40", "O9 | 0.19 -2.92 -0.71 | 0.00 0.01 0.00 | 0.00 0.00 | -1.38 -1.38", "O10 | 0.36 -1.31 2.71 | 0.00 0.01 -0.01 | 0.00 0.00 | -1.38 -1.38", "Hf3 | -0.53 2.86 -2.75 | 0.04 -0.06 0.06 | 0.01 0.00 | 2.77 2.77", "O11 | 0.65 1.32 -3.35 | 0.04 0.00 -0.10 | 0.02 0.00 | -1.36 -1.36", "Hf4 | 2.09 3.29 -0.54 | -0.14 -0.02 -0.02 | 0.00 0.00 | 2.75 2.75", "O12 | 0.76 4.68 0.15 | 0.05 0.12 0.02 | 0.21 0.00 | -1.24 -1.36", "O13 | 3.10 4.30 1.10 | 0.01 0.00 0.02 | 0.00 0.00 | -1.41 -1.41", "O14 | 3.58 4.39 -1.52 | -0.03 -0.02 0.00 | 0.00 0.00 | -1.40 -1.41", "Hf5 | 1.50 5.38 2.10 | 0.00 0.01 -0.01 | 0.01 0.00 | 2.77 2.77"]}, "curves_in_HSE06": {"columns": "x | Q in u½Å | the cell's energy in eV above its own minimum, of Sr_Hf–v_O(+1) | of Sr_Hf–v_O(0). Brackets mark a point that the curve leaves out, as one charge's electrons are changing their state there or before it, and a dash one that wasn't obtained.", "points": ["-1.55 | -4.70 | 2.616 | (7.608)", "-1.15 | -3.51 | 1.411 | 5.426", "-0.77 | -2.34 | 0.611 | 3.627", "-0.40 | -1.21 | 0.158 | 2.232", "0.00 | 0.00 | 0.000 | 1.122", "0.25 | 0.76 | 0.056 | 0.624", "0.50 | 1.52 | 0.209 | 0.274", "0.75 | 2.28 | (0.402) | 0.068", "1.00 | 3.04 | (0.485) | 0.000", "1.36 | 4.13 | (0.624) | 0.134", "1.76 | 5.35 | (1.059) | 0.591", "2.18 | 6.63 | (1.830) | 1.391", "2.63 | 8.00 | (2.996) | 2.592"]}, "host_crystal": {"primitive_cell_Å": ["5.1136 0.0000 -0.0068", "0.0000 5.1816 0.0000", "-0.8647 0.0000 5.2237"], "supercell_matrix": [[-1, 2, -1], [1, 2, 1], [2, -1, -1]], "nearest_image_Å": 12.4, "means_over_directions_in_r²SCAN": {"optical_permittivity": 4.55, "static_permittivity": 17.6, "mean_longitudinal_optical_phonon_meV": 83}, "masses_of_one_band_and_valley_in_HSE06": {"electron": {"density_of_states": 1.6, "harmonic_mean": 1.3}, "hole": {"density_of_states": 3.1, "harmonic_mean": 2.7}}}, "notes_on_the_results": {"notes_with_values_in_HSE06_unless_they_name_another_method": ["Sr_Hf–v_O(+1) is never the lowest charge (a negative U), by at least 0.29 eV: +2 and 0 are equal at 0.78 eV from the valence band's edge.", "In HISS an atom ended over 0.25 Å from its start, so the values are for another structure than HSE06's.", "In r²SCAN the level lies outside the gap, so one of the two charges would give up its carrier to a band.", "With no defect, this host traps two holes in HSE06 as an O–O bond, and this level is little deeper than that, if at all. "]}, "run_times": ["HSE06 relaxation and search for lower electronic states in our DFT code, 3 runs (143 atoms): 28 to 47 s each on one H100.", "HSE06 in our DFT code: both charges' relaxations, the points of both curves, and the searches for lower electronic states (143 atoms): 244 s on one H100.", "HSE06 relaxation of the perfect supercell, and band edges in the primitive cell, in our DFT code (144 atoms): 19 s on one H200.", "HSE06 electron–phonon couplings with the band edges in our DFT code (143 atoms): 131 s on one H100.", "DD-r²SCAN in our DFT code: both charges' relaxations, the points of both curves, and the searches for lower electronic states (143 atoms): 340 s on one H100.", "DD-r²SCAN relaxation of the perfect supercell, and band edges in the primitive cell, in our DFT code (144 atoms): 17 s on one H200.", "HISS in our DFT code: both charges' relaxations, the points of both curves, and the searches for lower electronic states (143 atoms): 415 s on one H100.", "HISS relaxation of the perfect supercell, and band edges in the primitive cell, in our DFT code (144 atoms): 49 s on one H200.", "r²SCAN in our DFT code: both charges' relaxations, the points of both curves, and the searches for lower electronic states (143 atoms): 1,173 s on 32 vCPUs (AMD EPYC 9755).", "r²SCAN relaxation of the perfect supercell, and band edges in the primitive cell, in our DFT code (144 atoms): 20 s on 32 vCPUs (AMD EPYC)."]}